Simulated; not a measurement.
{"material": "amorphous As₂₇S₃₉Se₃₄", "family": "selector and phase-change alloys", "design": {"base": "Se", "second": "As", "second_percent": 27, "third": "S", "third_percent": 39, "fourth": null, "fourth_percent": 0}, "nominal_atomic_percent": {"As": 27.0, "S": 39.0, "Se": 34.0}, "method": "One cell of this glass, which learned potentials quenched from the melt and DFT then relaxed. One cell's values scatter about the glass's. The melts were cooled under a load, which was chosen to bring six trial glasses near their measured densities. So fast a quench leaves more disorder than a real glass has, and the composition may really crystallise or unmix. VASP then calculated the cells in r²SCAN+rVV10 at one k-point, without spin. A cell counts as relaxed if no force is over 0.15 eV/Å. A learned potential proposes how the ions follow a strain or a field, and directions in which it slides are pinned. That can leave one cell's modulus a fifth too high. The moduli are Voigt's averages, an upper bound. Neighbours are counted within 0.4 Å of the sum of their covalent radii but not across four-membered rings, and their means are over the atoms. The mean bond length averages each kind of bond's median. The formation energy is from the elements' crystals and molecules, whose runs had their own cutoff and k-meshes, with no correction. The electrons' responses are plain r²SCAN's. The spectrum is of independent electrons on a finer mesh, with the empty bands raised by HSE06's shift. Tauc's line is fitted where α is 100,000 to 400,000 per cm. The index is at 1550 nm, from that spectrum alone. The index leaves out the defects' absorption, below the Tauc gap or under 0.25 eV in r²SCAN. A nearly gapless cell's index can be a fifth from the others'.", "check_against_measurements": {"summary": "Against measurements on chalcogenide films and glasses, this method's mean error, and its root-mean-square error in a change, were: density 3% low and 4% (32 cases, and 1 with no value); Young's modulus 14% low and 20% (32 cases); index 7% high and 11% (18 cases); dielectric constant κ 4% high and 24% (8 cases, and 2 with no value); Tauc gap 22% low and 29% (27 cases). Over amorphous materials of all sorts, they were 1% high and 2% for 50 bond lengths, and 1% high and 13% for 53 coordination numbers. Between like materials the Tauc gap did no better than predicting no change. There were too few cases to judge dielectric constant κ. No formation energy or thermal conductivity was compared.", "properties": {"density": {"bar": "met", "least_change_taken_as_resolved": "10%"}, "Young's modulus": {"bar": "missed, with an error in a change of 20%, against a bar of 13% and 44% for predicting no change", "least_change_taken_as_resolved": "22%"}, "refractive index": {"bar": "missed, with an error in a change of 11%, against a bar of 3.5% and 22% for predicting no change", "least_change_taken_as_resolved": "13%"}, "mean bond length": {"bar": "missed, with an error in a change of 2.7% among films, against a bar of 2% and 22% for predicting no change", "least_change_taken_as_resolved": "4%"}, "mean coordination number": {"bar": "missed, with an error in a change of 13% (15% among films), against a bar of 10% and 69% for predicting no change", "least_change_taken_as_resolved": "17%"}}, "failed": {"Tauc gap, between like materials": "an error in a change of 29%, against a bar of 9% and 24% for predicting no change"}}, "atoms_in_the_cell": {"As": 28, "S": 40, "Se": 35}, "density_g_per_cm3": 3.59, "youngs_modulus_gpa": 13.586, "mean_coordination": 2.272, "mean_bond_length_angstrom": 2.311, "formation_energy_ev_per_atom": 0.017, "static_dielectric_constant": 11.928, "refractive_index": 2.611, "tauc_gap_ev": 1.795, "bulk_modulus_gpa": 13.193, "shear_modulus_gpa": 5.114, "electronic_dielectric_constant": 8.518, "hse06_gap_between_levels_at_gamma_ev": 0.501, "failures": [], "structure_from_the_learned_potential": {"cubic_cell_side_angstrom": 14.14, "positions_angstrom": {"As": [[3.688, 12.133, 11.505], [3.357, 10.89, 5.917], [7.957, 11.295, 8.177], [11.395, 6.141, 8.165], [1.67, 4.024, 6.589], [12.125, 9.21, 4.701], [6.382, 1.57, 2.976], [7.018, 7.977, 3.047], [7.918, 5.68, 9.149], [5.481, 1.167, 8.419], [11.587, 3.91, 13.567], [12.716, 2.425, 8.08], [0.044, 11.928, 3.091], [2.762, 0.658, 6.766], [2.651, 12.499, 0.968], [3.668, 5.624, 4.077], [9.246, 0.86, 4.179], [2.348, 8.393, 0.237], [14.015, 13.525, 9.384], [1.413, 7.688, 11.372], [9.359, 6.317, 14.048], [12.035, 1.65, 2.132], [4.081, 9.506, 8.775], [12.92, 0.147, 13.34], [8.255, 14.12, 10.23], [7.118, 10.05, 11.68], [10.204, 10.779, 4.39], [7.157, 10.687, 1.48]], "S": [[4.913, 2.281, 13.931], [12.482, 3.767, 1.509], [10.87, 11.817, 6.287], [13.369, 10.338, 10.447], [8.099, 13.966, 5.877], [4.978, 0.349, 6.344], [2.525, 0.544, 3.485], [4.729, 11.357, 7.666], [13.993, 10.411, 4.786], [1.636, 12.852, 12.099], [10.914, 12.271, 2.803], [3.305, 5.621, 1.809], [9.427, 7.187, 8.396], [2.721, 10.381, 10.496], [9.269, 3.971, 9.819], [13.337, 1.797, 4.113], [13.741, 11.355, 8.669], [9.358, 12.272, 9.618], [6.159, 13.511, 9.685], [12.262, 8.177, 2.687], [8.031, 0.06, 2.417], [7.282, 9.52, 9.442], [13.827, 0.603, 1.258], [8.691, 9.098, 2.024], [12.681, 7.903, 8.706], [6.019, 4.256, 11.394], [4.106, 3.405, 4.177], [11.948, 13.703, 10.298], [12.17, 6.298, 3.518], [9.36, 4.043, 13.857], [9.441, 12.112, 13.117], [0.94, 4.522, 9.959], [3.966, 4.271, 7.139], [9.209, 10.078, 12.524], [1.663, 10.734, 2.022], [12.608, 3.422, 5.091], [8.861, 6.962, 11.873], [11.761, 9.156, 10.152], [0.499, 8.785, 13.123], [4.17, 5.572, 8.683]], "Se": [[13.38, 0.298, 7.228], [6.019, 2.155, 12.014], [10.861, 1.225, 13.54], [2.821, 2.507, 2.557], [0.746, 5.692, 8.029], [12.434, 11.209, 1.607], [2.338, 9.061, 7.166], [6.534, 9.471, 4.882], [3.332, 7.012, 12.642], [6.793, 7.688, 12.154], [11.654, 1.751, 10.194], [14.065, 5.688, 11.504], [11.704, 6.513, 13.832], [4.267, 11.283, 13.817], [9.346, 6.745, 5.06], [10.934, 2.796, 6.451], [1.342, 6.573, 1.522], [6.358, 3.188, 1.186], [11.197, 4.943, 10.325], [7.175, 6.079, 5.58], [0.13, 1.77, 11.97], [7.545, 4.359, 7.115], [6.866, 11.53, 3.756], [2.126, 0.815, 12.713], [4.083, 13.236, 2.826], [3.907, 4.503, 10.603], [3.091, 0.666, 9.131], [5.427, 9.013, 1.522], [10.177, 5.474, 3.16], [8.344, 1.201, 7.576], [1.377, 5.642, 4.824], [7.686, 13.25, 12.618], [8.009, 2.943, 4.085], [9.94, 10.114, 7.325], [1.71, 12.655, 6.21]]}}, "structure_relaxed_by_dft": {"cubic_cell_side_angstrom": 14.165, "positions_angstrom": {"As": [[3.548, 12.025, 11.431], [3.709, 10.924, 5.899], [8.274, 11.755, 8.485], [11.534, 6.011, 8.122], [1.876, 3.952, 6.659], [12.124, 9.207, 4.794], [6.295, 1.47, 3.028], [6.631, 8.026, 3.411], [8.103, 5.739, 9.129], [5.334, 1.24, 8.447], [11.594, 4.037, 13.535], [12.767, 2.223, 7.858], [14.007, 11.97, 3.033], [2.804, 0.594, 6.484], [2.511, 12.491, 0.787], [3.55, 5.578, 3.991], [9.36, 0.898, 4.166], [2.34, 8.279, 0.338], [0.049, 13.458, 9.169], [1.603, 7.54, 11.399], [9.393, 6.541, 14.019], [12.041, 1.666, 1.975], [4.453, 9.379, 8.631], [12.704, 0.154, 13.14], [7.886, 0.31, 10.813], [7.071, 10.357, 11.58], [10.076, 10.69, 4.425], [6.859, 10.863, 2.084]], "S": [[4.683, 2.558, 13.993], [12.491, 3.812, 1.457], [10.818, 12.235, 5.89], [13.621, 10.18, 10.336], [8.352, 0.131, 6.207], [5.071, 0.28, 6.375], [2.613, 0.421, 3.425], [4.875, 11.421, 7.798], [13.942, 10.475, 4.779], [1.363, 12.507, 11.952], [10.541, 11.942, 2.557], [2.957, 5.429, 1.791], [9.618, 7.197, 8.373], [3.557, 9.868, 10.736], [9.386, 4.006, 9.953], [13.452, 1.678, 3.909], [0.21, 11.195, 8.672], [9.149, 12.645, 10.395], [6.012, 13.679, 9.791], [12.187, 8.102, 2.812], [7.92, 14.009, 2.758], [7.835, 9.766, 9.486], [13.753, 0.578, 0.968], [8.264, 9.076, 2.275], [12.879, 7.774, 8.521], [6.13, 4.161, 11.234], [4.115, 3.364, 4.092], [12.041, 13.311, 9.817], [12.128, 6.25, 3.722], [9.362, 4.258, 13.85], [9.138, 12.493, 13.416], [1.01, 4.468, 10.037], [4.209, 4.319, 7.009], [8.638, 10.504, 13.229], [1.52, 10.808, 1.996], [12.874, 3.322, 4.924], [8.801, 7.181, 11.852], [11.961, 9.117, 9.865], [0.731, 8.863, 13.016], [4.433, 5.738, 8.454]], "Se": [[13.581, 0.183, 6.944], [5.478, 2.181, 11.972], [10.746, 1.404, 13.369], [2.702, 2.452, 2.575], [0.925, 5.612, 8.067], [12.306, 11.054, 1.58], [2.69, 9.019, 6.992], [6.701, 9.366, 5.466], [3.292, 6.729, 12.908], [6.754, 7.996, 12.102], [11.436, 1.245, 9.792], [14.072, 5.707, 11.477], [11.75, 6.648, 13.823], [4.131, 11.223, 13.709], [9.018, 6.827, 4.785], [11.08, 2.741, 6.207], [1.1, 6.615, 1.671], [6.478, 2.918, 1.101], [11.36, 4.93, 10.347], [7.05, 5.799, 5.599], [14.16, 1.615, 11.708], [7.853, 4.284, 7.173], [6.962, 11.517, 4.48], [1.871, 0.474, 12.487], [4.121, 13.257, 2.465], [4.112, 4.841, 10.428], [2.97, 0.927, 8.914], [4.969, 9.432, 2.269], [10.184, 5.341, 3.253], [8.994, 1.361, 7.823], [1.302, 5.48, 4.877], [7.364, 13.751, 13.144], [7.997, 2.898, 4.021], [10.453, 10.947, 7.642], [1.872, 12.539, 6.171]]}}, "run_times": ["melt and quench on a learned NEP in LAMMPS, and an anneal on PET-MAD-S 1.6, 6 runs (97 to 103 atoms): 882 to 1,079 s each on 4 vCPUs (AMD EPYC).", "r²SCAN+rVV10 relaxation in VASP, 6 runs (97 to 103 atoms): 486 to 2,008 s each on 16 vCPUs (AMD EPYC, Intel Xeon).", "r²SCAN response to a field in VASP, with no result: 495 s on 16 vCPUs (AMD EPYC).", "r²SCAN+rVV10 elastic constants in VASP, 6 runs (97 to 103 atoms): 1,109 to 1,538 s each on 16 vCPUs (AMD EPYC, Intel Xeon).", "HSE06 levels in VASP, 4 runs (97 to 103 atoms): 148 to 1,057 s each on 16 vCPUs (AMD EPYC).", "r²SCAN optical spectrum in VASP, 4 runs (97 to 103 atoms): 486 to 995 s each on 16 vCPUs (AMD EPYC, Intel Xeon).", "r²SCAN response to a field in VASP, 3 runs (97 to 103 atoms): 2,986 to 4,853 s each on 16 vCPUs (AMD EPYC).", "r²SCAN+rVV10 force constants in VASP, 3 runs (97 to 103 atoms): 519 to 806 s each on 16 vCPUs (AMD EPYC, Intel Xeon)."]}